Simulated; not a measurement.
{"material": "amorphous Hf₄₂Nb₁₈Ta₁₀Te₃₀ oxide", "family": "optical oxide films and glasses", "design": {"base": "Hf", "second": "Nb", "second_percent": 18, "third": "Te", "third_percent": 30, "fourth": "Ta", "fourth_percent": 10}, "nominal_atomic_percent": {"Hf": 13.38, "Nb": 5.73, "O": 68.15, "Ta": 3.18, "Te": 9.55}, "method": "One cell of this glass, which learned potentials quenched from the melt and DFT then relaxed. One cell's values scatter about the glass's. Springs kept the hot anions from pairing. So fast a quench leaves more disorder than a real glass has, and the composition may really crystallise or unmix. VASP then calculated the cells in r²SCAN+rVV10 at one k-point, without spin. A cell counts as relaxed if no force is over 0.15 eV/Å. A learned potential proposes how the ions follow a strain or a field, and directions in which it slides are pinned. That can leave one cell's modulus a fifth too high. The moduli are Voigt's averages, an upper bound. Neighbours are counted within 1.32 times the cation's usual distance to its three nearest anions, and their means are over the cations. The mean bond length averages each kind of bond's median. The formation energy is from the elements' crystals and molecules, whose runs had their own cutoff and k-meshes, with no correction. The electrons' responses are plain r²SCAN's. The spectrum is of independent electrons on a finer mesh, with the empty bands raised by HSE06's shift. Tauc's line is fitted where α is 30,000 to 200,000 per cm, and no gap is given where it ends well below the cells' lowest transitions. The index is at 633 nm, from ε∞ in a finite field, with that spectrum's dispersion.", "check_against_measurements": {"summary": "Against measurements on dense films and bulk glasses of oxides and oxynitrides, this method's mean error, and its root-mean-square error in a change, were: density 1% low and 5% (45 cases); Young's modulus 18% low and 21% (29 cases); index 1% high and 3% (34 cases); dielectric constant κ 3% low and 37% (76 cases); Tauc gap 13% low and 23% (31 cases, and 1 with no value). Over amorphous materials of all sorts, they were 1% high and 2% for 50 bond lengths, and 1% high and 13% for 53 coordination numbers. No formation energy or thermal conductivity was compared.", "properties": {"density": {"bar": "met", "least_change_taken_as_resolved": "12%"}, "Young's modulus": {"bar": "missed, with an error in a change of 21% (23% among films), against a bar of 11% and 64% for predicting no change", "least_change_taken_as_resolved": "26%"}, "refractive index": {"bar": "missed, with an error in a change of 4.1% among films, against a bar of 3.5% and 19% for predicting no change", "least_change_taken_as_resolved": "7%"}, "dielectric constant κ": {"bar": "missed, with an error in a change of 37% (45% among films), against a bar of 15% and 90% for predicting no change", "least_change_taken_as_resolved": "57%"}, "Tauc gap": {"bar": "missed, with an error in a change of 23%, against a bar of 9% and 39% for predicting no change", "least_change_taken_as_resolved": "26%"}, "mean bond length": {"bar": "missed, with an error in a change of 2.7% among films, against a bar of 2% and 22% for predicting no change", "least_change_taken_as_resolved": "4%"}, "mean coordination number": {"bar": "missed, with an error in a change of 13% (15% among films), against a bar of 10% and 69% for predicting no change", "least_change_taken_as_resolved": "17%"}}}, "atoms_in_the_cell": {"Hf": 13, "Nb": 6, "O": 69, "Ta": 4, "Te": 9}, "density_g_per_cm3": 6.593, "youngs_modulus_gpa": 63.409, "mean_coordination": 5.562, "mean_bond_length_angstrom": 2.033, "formation_energy_ev_per_atom": -2.75, "static_dielectric_constant": 16.554, "refractive_index": 2.056, "tauc_gap_ev": 4.375, "bulk_modulus_gpa": 47.951, "shear_modulus_gpa": 24.777, "electronic_dielectric_constant": 4.051, "hse06_gap_between_levels_at_gamma_ev": 4.257, "failures": [], "structure_from_the_learned_potential": {"cubic_cell_side_angstrom": 11.449, "positions_angstrom": {"Hf": [[8.757, 7.685, 5.636], [0.278, 11.182, 1.99], [8.7, 1.797, 9.048], [6.121, 6.011, 8.358], [10.639, 6.902, 3.33], [8.729, 4.088, 6.15], [7.497, 6.433, 2.175], [0.244, 5.934, 6.601], [5.105, 1.709, 10.511], [5.281, 3.602, 6.21], [4.086, 4.535, 0.468], [7.929, 9.814, 7.903], [10.344, 10.707, 10.282]], "Nb": [[5.145, 10.9, 1.234], [4.851, 9.203, 9.642], [9.542, 6.797, 8.707], [2.909, 4.677, 8.923], [7.361, 4.244, 10.716], [4.744, 0.202, 7.365]], "O": [[0.696, 7.629, 2.25], [3.93, 3.239, 10.152], [8.967, 3.344, 4.317], [5.381, 6.032, 1.306], [10.848, 4.951, 2.953], [0.322, 10.469, 8.851], [10.748, 4.884, 8.445], [9.373, 9.616, 6.336], [8.597, 6.483, 4.024], [9.045, 0.927, 11.007], [6.847, 4.736, 3.111], [0.933, 1.479, 2.378], [4.509, 11.43, 5.385], [2.9, 5.589, 10.522], [2.504, 3.231, 0.896], [10.766, 1.984, 9.043], [2.801, 9.352, 9.53], [7.38, 7.564, 0.279], [6.449, 0.386, 0.124], [7.738, 1.982, 2.051], [5.007, 7.435, 9.309], [4.751, 9.406, 0.137], [1.431, 5.987, 4.814], [4.121, 6.766, 4.042], [6.878, 4.736, 6.646], [10.995, 4.123, 5.695], [6.844, 2.461, 9.717], [1.793, 3.581, 3.559], [9.11, 3.516, 10.167], [5.819, 3.223, 0.611], [1.86, 9.925, 1.56], [6.985, 10.647, 2.158], [3.774, 4.348, 5.269], [4.633, 9.433, 7.477], [9.041, 11.266, 8.7], [7.922, 5.514, 9.163], [9.436, 7.287, 1.739], [4.743, 0.059, 9.322], [9.709, 0.021, 2.412], [8.94, 9.997, 0.297], [8.008, 4.953, 0.79], [4.685, 10.166, 3.047], [11.202, 8.916, 11.433], [9.929, 6.558, 10.536], [0.023, 10.558, 4.117], [4.6, 4.675, 7.937], [6.219, 7.81, 2.923], [6.152, 2.624, 4.658], [9.398, 5.937, 6.715], [1.541, 3.406, 8.924], [7.927, 7.656, 7.666], [5.753, 5.144, 10.258], [3.978, 0.735, 0.557], [5.284, 6.833, 6.632], [9.259, 8.74, 9.482], [10.819, 7.362, 5.271], [6.625, 9.593, 9.426], [11.12, 7.407, 7.936], [2.726, 11.356, 7.5], [4.773, 2.048, 7.329], [5.29, 1.112, 2.772], [2.946, 5.8, 1.997], [9.234, 8.932, 3.865], [8.609, 2.517, 7.215], [6.604, 11.253, 7.252], [0.042, 0.148, 0.117], [4.348, 3.72, 2.637], [6.875, 8.925, 5.706], [1.966, 5.752, 7.662]], "Ta": [[8.242, 0.362, 1.175], [9.08, 8.084, 0.011], [6.242, 3.063, 2.766], [2.837, 5.228, 3.9]], "Te": [[1.425, 8.334, 0.668], [4.46, 7.403, 2.254], [5.898, 11.299, 4.071], [11.22, 3.629, 9.829], [10.846, 3.351, 3.922], [9.661, 10.622, 4.559], [5.029, 8.446, 5.822], [2.722, 2.25, 2.454], [1.795, 9.783, 7.974]]}}, "structure_relaxed_by_dft": {"cubic_cell_side_angstrom": 11.381, "positions_angstrom": {"Hf": [[8.773, 7.661, 5.639], [0.264, 10.973, 1.829], [8.601, 1.867, 8.856], [6.126, 6.03, 8.297], [10.78, 6.595, 3.422], [8.585, 4.203, 5.864], [7.572, 6.324, 2.296], [0.229, 5.876, 6.608], [5.045, 1.709, 10.436], [5.216, 3.643, 6.169], [4.076, 4.567, 0.463], [7.766, 9.843, 7.714], [10.153, 10.662, 10.117]], "Nb": [[5.09, 10.839, 1.226], [4.799, 9.187, 9.557], [9.519, 6.796, 8.735], [2.907, 4.677, 8.872], [7.326, 4.224, 10.683], [4.574, 0.264, 7.285]], "O": [[0.834, 7.503, 2.375], [3.919, 3.272, 10.061], [8.96, 3.093, 4.205], [5.433, 5.977, 1.405], [10.789, 4.656, 2.867], [0.279, 10.331, 8.794], [10.76, 4.923, 8.476], [9.378, 9.581, 6.29], [8.7, 6.241, 4.155], [8.909, 0.933, 10.825], [6.845, 4.687, 3.285], [0.972, 1.337, 2.266], [4.433, 0.015, 5.307], [2.877, 5.621, 10.447], [2.518, 3.213, 0.854], [10.663, 2.018, 8.877], [2.749, 9.253, 9.43], [7.426, 7.546, 0.513], [6.376, 0.379, 0.09], [7.678, 2.01, 1.971], [4.973, 7.417, 9.242], [4.733, 9.348, 0.118], [1.269, 5.854, 4.619], [3.988, 6.768, 4.035], [6.793, 4.836, 6.551], [10.837, 4.139, 5.618], [6.759, 2.489, 9.61], [1.799, 3.484, 3.488], [9.047, 3.511, 10.083], [5.748, 3.194, 0.618], [1.97, 9.787, 1.521], [6.941, 10.636, 2.155], [3.712, 4.385, 5.23], [4.567, 9.425, 7.401], [8.933, 11.26, 8.51], [7.896, 5.553, 9.181], [9.531, 7.1, 1.86], [4.64, 0.071, 9.248], [9.663, 0.05, 2.355], [8.87, 9.959, 0.303], [7.954, 4.864, 0.875], [4.702, 10.116, 3.046], [11.133, 8.923, 0.354], [9.944, 6.524, 10.576], [0.011, 10.307, 3.946], [4.599, 4.702, 7.896], [6.266, 7.666, 3.15], [6.1, 2.588, 4.664], [9.349, 5.901, 6.753], [1.533, 3.395, 8.861], [7.915, 7.665, 7.651], [5.735, 5.162, 10.236], [3.906, 0.74, 0.555], [5.267, 6.878, 6.591], [9.276, 8.683, 9.546], [10.802, 7.339, 5.291], [6.582, 9.581, 9.312], [11.077, 7.402, 7.912], [2.596, 11.25, 7.416], [4.578, 2.104, 7.268], [5.272, 1.142, 2.761], [2.956, 5.792, 1.907], [9.035, 8.862, 3.845], [8.473, 2.724, 7.086], [6.466, 11.319, 7.164], [11.368, 0.141, 0.003], [4.322, 3.745, 2.646], [6.855, 8.983, 5.778], [1.994, 5.739, 7.557]], "Ta": [[8.19, 0.38, 1.117], [9.143, 8.026, 0.177], [6.198, 3.059, 2.747], [2.803, 5.169, 3.781]], "Te": [[1.451, 8.164, 0.75], [4.567, 7.394, 2.319], [5.888, 11.293, 4.071], [11.172, 3.58, 9.776], [10.83, 3.134, 3.951], [9.619, 10.527, 4.465], [5.011, 8.465, 5.767], [2.699, 2.164, 2.37], [1.72, 9.644, 7.892]]}}, "run_times": ["melt and quench on the learned potential PET-MAD-S 1.6 (with VASP's single points, to correct its pressure), 6 runs (97 to 101 atoms): 8,098 to 9,956 s each on 4 vCPUs (AMD EPYC).", "r²SCAN+rVV10 relaxation in VASP, 6 runs (97 to 101 atoms): 423 to 1,743 s each on 16 vCPUs (AMD EPYC, Intel Xeon).", "r²SCAN response to a field in VASP, 4 runs (97 to 101 atoms): 1,407 to 5,692 s each on 16 vCPUs (AMD EPYC, Intel Xeon).", "r²SCAN+rVV10 force constants in VASP, 4 runs (97 to 101 atoms): 515 to 1,078 s each on 16 vCPUs (AMD EPYC, Intel Xeon).", "r²SCAN+rVV10 elastic constants in VASP, 6 runs (97 to 101 atoms): 918 to 1,544 s each on 16 vCPUs (AMD EPYC, Intel Xeon).", "HSE06 levels in VASP, 4 runs (97 to 101 atoms): 166 to 407 s each on 16 vCPUs (AMD EPYC, Intel Xeon).", "r²SCAN optical spectrum in VASP, 4 runs (97 to 101 atoms): 584 to 1,016 s each on 16 vCPUs (AMD EPYC, Intel Xeon)."]}